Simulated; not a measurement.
{"formula": "YGeF7", "space_group": "P2_1", "property": "Seebeck coefficient against doping and temperature", "of": {"carriers": "electrons"}, "method": {"name": "Boltzmann equation at a constant relaxation time, on r²SCAN's bands with spin–orbit coupling", "program": "The DFT code and BoltzTraP2 26.3.1", "known_error": "In our only tests with gaps over 1 eV in r²SCAN, on three oxides and TiCoSb, whose gaps reach 2.2 eV, it fell short of all 14 measured coefficients, typically by a third."}, "notes": ["BoltzTraP2 interpolated the bands from 99 k-points that symmetry leaves distinct, and misses further points near the edges by about 1 meV.", "Each mass is that of one parabolic band with as many electrons and the same conductivity or Seebeck coefficient.", "The values without an axis are for grains of all orientations side by side. In so low a symmetry the axes are the conductivity's principal ones, which are found anew at each doping and temperature.", "While one sign of carrier conducts, the coefficient depends on how the relaxation time changes with energy, and not on its length. The second set of values has scattering in proportion to the density of states, which in doped crystals missed measurements by more, nearly always falling short, and sometimes had the wrong sign.", "The highest power factor is sought among the dopings of 10¹⁷ to 10²¹ per cm³ that give the coefficient the carriers' own sign, and leave the Fermi level within 0.5 eV of the gap.", "Doping only moves the Fermi level in the static crystal's bands, which is crude at 10²¹ per cm³. Phonon drag and polarons are left out, and whether the crystal can be so doped or so heated isn't calculated.", "The remaining notes are on the crystal's structure and ground state.", "The gap of a halide in r²SCAN is typically 25 to 35% too narrow, by our tests."], "structure": {"cell": {"a": 5.806, "b": 5.371, "c": 7.852, "beta": 101.95}, "sites": [["Y", "2a", 0.1629, 0, 0.1879], ["Ge", "2a", 0.3075, 0.0146, 0.7216], ["F", "2a", 0.076, 0.6618, 0.0301], ["F", "2a", 0.0644, 0.8047, 0.7106], ["F", "2a", 0.1122, 0.2795, 0.7065], ["F", "2a", 0.262, 0.0053, 0.4893], ["F", "2a", 0.3616, 0.0275, 0.9551], ["F", "2a", 0.4806, 0.2643, 0.2628], ["F", "2a", 0.4574, 0.7319, 0.2781]], "relaxed_in": "r²SCAN", "starting_structure": "a guess, made by putting other elements into another crystal's structure, and relaxing or resizing it with learned potentials"}, "values": {"net_doping_per_cm3": [1e+18, 1e+19, 1e+20, 1e+21], "seebeck_coefficient_microvolt_per_K": {"300 K": [-466, -271, -105, -22], "600 K": [-557, -360, -175, -42], "900 K": [-611, -413, -222, -65]}, "seebeck_coefficient_with_scattering_by_density_of_states_microvolt_per_K": {"300 K": [-412, -221, -67, 13], "600 K": [-500, -304, -122, 14], "900 K": [-551, -353, -162, 1]}, "seebeck_coefficient_by_axis_microvolt_per_K": {"best conducting": {"300 K": [-466, -272, -106, -23], "600 K": [-559, -362, -176, -40], "900 K": [-612, -414, -222, -82]}, "second": {"300 K": [-466, -272, -106, -27], "600 K": [-559, -362, -177, -55], "900 K": [-617, -419, -229, -60]}, "third": {"300 K": [-464, -270, -103, -13], "600 K": [-553, -356, -170, -26], "900 K": [-602, -404, -212, -45]}}, "conductivity_over_relaxation_time_1e18_per_ohm_m_s": {"300 K": [0.033, 0.33, 3.1, 20], "600 K": [0.03, 0.3, 2.9, 18], "900 K": [0.026, 0.26, 2.5, 15]}, "conductivity_over_relaxation_time_by_axis_1e18_per_ohm_m_s": {"best conducting": {"300 K": [0.036, 0.36, 3.4, 23], "600 K": [0.033, 0.33, 3.2, 20], "900 K": [0.029, 0.29, 2.7, 18]}, "second": {"300 K": [0.035, 0.35, 3.3, 22], "600 K": [0.032, 0.32, 3.0, 20], "900 K": [0.028, 0.28, 2.6, 17]}, "third": {"300 K": [0.029, 0.29, 2.7, 15], "600 K": [0.026, 0.25, 2.4, 13], "900 K": [0.021, 0.21, 2.0, 11]}}, "fermi_level_above_the_conduction_band_bottom_eV": {"300 K": [-0.08, -0.01, 0.09, 0.35], "600 K": [-0.21, -0.09, 0.06, 0.33], "900 K": [-0.37, -0.19, 0.01, 0.29]}, "conductivity_mass_in_electron_masses": {"300 K": [0.85, 0.85, 0.9, 1.4], "600 K": [0.93, 0.94, 0.99, 1.6], "900 K": [1.1, 1.1, 1.1, 1.9]}, "seebeck_mass_in_electron_masses": {"300 K": [0.81, 0.81, 0.82, 0.72], "600 K": [0.82, 0.82, 0.83, 0.71], "900 K": [0.83, 0.83, 0.83, 0.74]}, "highest_power_factor_over_relaxation_time_1e10_W_per_m_K2_s": {"300 K": 3.6, "600 K": 8.9, "900 K": 13}, "doping_at_that_power_factor_per_cm3": {"300 K": 6e+19, "600 K": 1e+20, "900 K": 2e+20}, "seebeck_coefficient_at_that_power_factor_microvolt_per_K": {"300 K": -138, "600 K": -150, "900 K": -166}, "gap_of_these_bands_eV": 7.12}, "ground_state": {"method": "r²SCAN", "program": "dft", "energy_above_hull_meV_per_atom": 11, "magnetic_order": "none"}, "notes_on_the_results": {"notes": ["The bands have a gap of 7.12 eV, against a gap of 7.12 eV without spin–orbit coupling.", "Within 0.3 eV of their bottom, the conduction bands have minima at Γ (one valley).", "The remaining notes are on the crystal's structure and ground state.", "The crystal lies 11 meV per atom above another structure of this formula, one built by analogy with a form of YPtF₇, in space group P2_1/c."]}, "run_times": {"this_property": ["r²SCAN+SOC single point with band energies, 2 runs (18 atoms, 36 k-points): 23 s (bands at 53 k-points) and 1.8 min (bands at 82 k-points) on 16 vCPUs.", "BoltzTraP2, band interpolation and Boltzmann transport (18 atoms, 36 bands, 99 irreducible k-points): 8 s on 4 vCPUs (Intel Xeon).", "BoltzTraP2, band interpolation and search for valleys (18 atoms, 36 bands, 99 irreducible k-points): 2 s on 4 vCPUs (Intel Xeon).", "Together these used 36 vCPU-minutes."]}}